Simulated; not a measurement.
{"formula": "BaCu2SiS4", "space_group": "I222", "property": "Pockels effect", "method": {"name": "r²SCAN perturbation theory for χ⁽²⁾, the Raman tensors, the Born charges and the vibrations at Γ, in a clamped cell at 0 K and at low optical frequency", "program": "The DFT code, with our own scripts for combining those by Veithen, Gonze and Ghosez's formula", "known_error": "The error of these figures isn't known, since our tests against measurement counted no such run."}, "notes": ["Copper's filled 3d levels lie too high in r²SCAN, which often makes the gap far too narrow, so the electrons' response may be several times too large.", "The remaining notes are on the crystal's structure and ground state.", "r²SCAN puts Cu's and Ag's filled d levels too high, so such a compound's gap is typically 0.6 to 1.1 eV too narrow, and can close."], "caution": "Some of these results are doubtful; see the notes after them.", "values": {"largest_r_pm_per_V": null, "largest_n3r_pm_per_V": null, "largest_n3r_over_the_permittivity_along_the_field_pm_per_V": null}, "structure": {"cell": {"a": 6.107, "b": 7.279, "c": 8.046}, "sites": [["Ba", "2a", 0, 0, 0], ["Cu", "4j", 0, 0.5, 0.1627], ["Si", "2c", 0, 0, 0.5], ["S", "8k", 0.2029, 0.1678, 0.6554]], "relaxed_in": "r²SCAN", "starting_structure": "a calculated one, made by putting other elements into a structure from the Materials Project or the Crystallography Open Database and relaxing it with the learned potential PET-OMat"}, "ground_state": {"method": "r²SCAN", "program": "dft", "energy_above_hull_meV_per_atom": 39, "magnetic_order": "none"}, "notes_on_the_results": {"notes": ["This run failed a check, so its figures are only in these notes, as calculated, and aren't given as values. A polar vibration, at 14 cm⁻¹, is too near zero to tell whether the crystal would distort, since for such a vibration a real frequency under 20 cm⁻¹ can't be told from an imaginary one. That vibration's kinetic energy is 87% Cu and 12% S. The polar vibrations' springs are so weak, above all that of the one at 14 cm⁻¹, that an error of 0.06 eV/Å² in the force constants could change the result by more than a quarter.", "The electrons' response keeps r²SCAN's own gap, which is about 1.4 eV on its k-mesh, though a mesh can miss the band edges. The cell is clamped, as above its acoustic resonances, so the part that a piezoelectric strain adds is left out.", "r in pm/V, with its electrons' and its ions' parts in brackets, and x, y and z along a, b and c: r₄₁ = −90.5 (−1.53, −89.0), r₅₂ = −4.77 (−1.38, −3.39), r₆₃ = −2.18 (−1.41, −0.76), and symmetry gives the rest.", "The largest coefficient for any polarisation of the light and direction of the field is 90.5 pm/V, for light polarised at θ = 45° from z and φ = 90° from x, and a field along a. The clamped permittivity along that field is 32.0.", "Of that coefficient, taken as positive, the electrons give +1.53 pm/V and the ions +89.0. The ions' largest part comes from the vibration at 14 cm⁻¹ (+89.6 pm/V, with its kinetic energy 87% on Cu and 12% on S). With the force constants stiffer by an assumed error of 0.06 eV/Å², the largest r would be about 37.0 pm/V. With them as much softer, it could change far more.", "The electrons' refractive index n at low frequency is 2.427 for light polarised along a, 2.306 along b and 2.333 along c. A field E changes the refractive index n by −n³rE/2.", "The product n³r reaches 1130 pm/V, for about the same light and field as r.", "The ratio of n³r to the clamped permittivity along the field reaches 38.4 pm/V, for light polarised at θ = 45° from z and φ = 88° from x, and a field at θ = 41° from z and φ = 0° from x. There n is 2.320, the clamped permittivity is 19.3, and r is 59.6 pm/V, of which the electrons give +1.04 pm/V and the ions +58.6. The ions' largest part comes from the vibration at 14 cm⁻¹ (+58.9 pm/V, with its kinetic energy 87% on Cu and 12% on S). With the force constants stiffer by an assumed error of 0.06 eV/Å², the r in the largest n³r over the permittivity would be about 24.4 pm/V. With them as much softer, it could change far more.", "The remaining notes are on the crystal's structure and ground state.", "In a separate calculation of its elastic constants at 0 K, a strain lowered the structure's energy, so it came out mechanically unstable. These values are for it undistorted."]}, "run_times": {"this_property": ["r²SCAN DFPT Raman tensors and χ⁽²⁾ with their ground state (8 atoms, 4×4×4 k-mesh, 6×6×6 k-mesh for the density and further k-points of its own for the field's response): 2.4 min on 16 vCPUs (Intel Xeon).", "r²SCAN DFPT Γ-point phonons, permittivity and Born charges with their ground state (8 atoms, 5×5×5 k-mesh, further k-points of its own for the field's response): 83 s on 16 vCPUs (Intel Xeon).", "r²SCAN DFPT Γ-point phonons with their ground state (8 atoms, 8×8×8 k-mesh): 83 s on 16 vCPUs (Intel Xeon).", "Together these used 82 vCPU-minutes."]}}